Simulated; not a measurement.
{"property": "segregation of a dopant, solute or vacancy to a planar fault", "host": "Ti", "host_structure": "hcp", "fault": "I2 stacking fault on (0 0 0 1)", "guest": "Ca on a site of Ti", "series": ["Guests on sites of Ti at the I2 stacking fault on (0 0 0 1) in hcp Ti"], "definition": "A segregation energy is that of the cell with the guest at a site, less that with it at the reference, 10.5 Å from the fault's middle. A negative one means that the fault binds the guest.", "method": "r²SCAN, with plane waves and PAW, in a fixed periodic cell of 120 sites, in which the faults lie 23 Å apart and the guest 10.2 Å from its images. The learned potential PET-MAD, which knows no charge, relaxed 15 starts, with the guest or its neighbours pushed off each site. r²SCAN relaxed every atom, from each ideal site, keeping each start's symmetry. The plane waves faded out smoothly about a cutoff of 360 eV, with Gaussian smearing of 0.2 eV, and energies are taken to zero width. It was relaxed on 3×3×1 k-points, and its energy is on 6×6×2. The DFT code's search for lower electronic states ran on each final structure, on the coarser mesh, and included magnetic ones. PBEsol and RPBE repeated the main sites as single points on r²SCAN's structures, at 330 and 330 eV. The structures were scaled by 0.989 for PBEsol and 1.011 for RPBE, which brings the pure host to that functional's own volume. There is no spin–orbit coupling, and no vibration or temperature. Neighbours are listed out to 3.51 Å, or to 1.22 times the nearest one's distance if that is more.", "known_errors": "No segregation energy has been checked directly. The changes that they imply in an intrinsic fault's energy missed their check against four measured alloys of Cu and Ag, with 5 to 10% of solute: all fell, as measured, but the median error was 75% (8 mJ/m²), and the three of Cu fell too far. Wider or longer cells, or denser k-meshes, moved the energies of ten substitutional solutes in nonmagnetic elemental metals by 0.005 eV (5%) on average, and at most by 0.02. Larger cells weren't tried in compounds. A search with three times the starts and no symmetry changed one of 13 cases drawn at random, none of them an interstitial, by over 0.01 eV. That was Ni in TiN, by 0.06, which can leave its site in several directions. A metal's expansion is an estimate, corrected by the finer mesh's stress and a guessed stiffness, and can differ by 0.05 Å from its relaxed structure's.", "doubts": ["Some of these results are doubtful; see the notes after them."], "segregation_energy_on_the_site_nearest_the_fault's_middle_eV": {"r2SCAN": -0.194, "PBEsol": -0.131, "RPBE": -0.15}, "agreement": "The methods agree on the sign. They span 0.063, or 40% of their mean size.", "sites": [{"height_ang": -1.17, "segregation_energy_eV": {"r2SCAN": -0.194, "PBEsol": -0.131, "RPBE": -0.15}, "r2SCAN": {"without_the_guest": {"stacking": "cubic", "neighbours_ang": "3 Ti at 2.888, 3 Ti at 2.895, 6 Ti at 2.936"}, "neighbours_ang": "3 Ti at 3.017, 2 Ti at 3.062, 4 Ti at 3.069, 2 Ti at 3.111, 1 Ti at 3.116", "move_off_the_site_ang": 0.07, "moment_muB": 0.02, "segregation_on_the_coarser_mesh_eV": -0.179}}, {"height_ang": -3.51, "segregation_energy_eV": {"r2SCAN": -0.027, "PBEsol": -0.015, "RPBE": -0.023}, "r2SCAN": {"without_the_guest": {"stacking": "hexagonal", "neighbours_ang": "3 Ti at 2.883, 3 Ti at 2.888, 6 Ti at 2.936"}, "neighbours_ang": "3 Ti at 2.988, 6 Ti at 3.034, 3 Ti at 3.050", "move_off_the_site_ang": 0.04, "moment_muB": 0.0, "segregation_on_the_coarser_mesh_eV": -0.011}}, {"height_ang": -5.84, "segregation_energy_eV": {"r2SCAN": -0.025}, "r2SCAN": {"without_the_guest": {"stacking": "hexagonal", "neighbours_ang": "3 Ti at 2.868, 3 Ti at 2.883, 6 Ti at 2.936"}, "neighbours_ang": "3 Ti at 2.992, 3 Ti at 3.016, 6 Ti at 3.031", "move_off_the_site_ang": 0.04, "segregation_on_the_coarser_mesh_eV": -0.023}}, {"height_ang": -8.16, "segregation_energy_eV": {"r2SCAN": 0.019}, "r2SCAN": {"without_the_guest": {"stacking": "hexagonal", "neighbours_ang": "3 Ti at 2.868, 3 Ti at 2.876, 6 Ti at 2.936"}, "neighbours_ang": "3 Ti at 2.992, 3 Ti at 3.003, 6 Ti at 3.028", "move_off_the_site_ang": 0.02, "segregation_on_the_coarser_mesh_eV": 0.016}}, {"height_ang": -10.48, "role": "the reference", "stands_at_eV": 0.0, "r2SCAN": {"without_the_guest": {"stacking": "hexagonal", "neighbours_ang": "3 Ti at 2.871, 3 Ti at 2.876, 6 Ti at 2.936"}, "neighbours_ang": "6 Ti at 2.998, 6 Ti at 3.028", "move_off_the_site_ang": 0.0}}], "change_in_the_fault's_energy_for_each_percent_of_those_sites_mJ_per_m2": {"about": "It's an estimate for dilute guests spread at random, with no segregation. One part sums the energies on the 6 atomic planes of Ti nearest the fault, and is uncertain by about 2.4, from the reference alone. The other is from the fault's own stress, as each per cent changes the lattice by +0.216%, taken as alike along all axes.", "r2SCAN": -8.8, "its_parts": {"from_the_sites": -10.6, "from_the_lattice": 1.7}}, "relaxation_volume_at_the_reference_from_the_cell's_pressure_r2SCAN_ang3": 11.3, "clean_fault_r2SCAN": {"energy_mJ_per_m2": 343, "expansion_along_the_normal_ang": 0.08, "volume_for_each_site_ang3": 17.38}, "perfect_crystal_r2SCAN": {"space_group": "P6_3/mmc (194)", "unstrained_cell_to_which_the_indices_refer": {"a_ang": 2.936, "b_ang": 2.936, "c_ang": 4.639, "alpha": 90.0, "beta": 90.0, "gamma": 120.0}, "bulk_modulus_at_fixed_shape_and_sites_GPa": 117}, "structures_r2SCAN": {"about": "The atoms are those nearest the guest, in Å from it, with z along the fault's normal.", "cell_ang": [[8.808, -5.085, 0.0], [0.0, 10.17, 0.0], [-1.468, -0.848, 23.278]], "at_a_height_of_-1.17_ang": ["Ca 0.000 0.000 0.000", "Ti -1.597 -0.922 -2.388", "Ti 1.598 -0.921 -2.387", "Ti 0.001 1.844 -2.387", "Ti 1.523 -2.655 0.091", "Ti -1.538 2.647 0.091", "Ti -1.525 -2.661 0.087", "Ti -3.067 0.010 0.087", "Ti 1.534 2.656 0.084", "Ti 3.068 0.001 0.084", "Ti 0.008 -1.769 2.559", "Ti -1.528 0.891 2.559", "Ti 1.542 0.890 2.557", "Ti 0.001 -3.303 -2.291", "Ti -2.860 1.652 -2.291", "Ti 2.859 1.651 -2.294", "Ti -2.926 -1.690 2.419", "Ti 2.940 -1.688 2.418", "Ti 0.008 3.390 2.418", "Ti 0.001 0.001 -4.515", "Ti 2.890 -3.435 -2.294", "Ti -1.530 4.220 -2.294", "Ti 4.423 -0.782 -2.295", "Ti 1.534 4.221 -2.295", "Ti -1.471 -0.849 4.772", "Ti 1.485 -0.848 4.777", "Ti 0.009 1.710 4.777", "Ti 4.400 2.540 -0.002", "Ti 0.003 -5.081 0.001", "Ti -4.398 2.543 0.001"], "at_the_reference": ["Ca 0.000 0.000 0.000", "Ti -1.568 -0.905 -2.387", "Ti 1.567 -0.905 -2.388", "Ti 0.000 1.810 -2.388", "Ti 1.569 -0.906 2.390", "Ti 0.000 1.812 2.390", "Ti -1.570 -0.906 2.390", "Ti 1.513 2.623 -0.004", "Ti 3.028 -0.001 -0.004", "Ti 1.514 -2.622 -0.005", "Ti -1.513 2.622 -0.005", "Ti -1.516 -2.622 -0.005", "Ti -3.029 -0.002 -0.005", "Ti 2.901 1.675 2.343", "Ti 2.902 1.675 -2.344", "Ti -0.001 -3.350 2.344", "Ti 0.000 -3.352 -2.343", "Ti -2.902 1.675 2.344", "Ti -2.903 1.676 -2.343", "Ti -0.001 -0.001 4.555", "Ti 0.000 0.000 -4.562", "Ti -4.425 -0.836 2.343", "Ti -2.936 -3.414 2.343", "Ti 2.935 -3.414 2.343", "Ti 2.937 -3.413 -2.344", "Ti 4.424 -0.837 -2.343", "Ti -1.489 4.249 2.343", "Ti -1.487 4.250 -2.344", "Ti 1.487 4.250 -2.343", "Ti 4.404 2.542 -0.003"]}, "notes_on_the_results": {"doubts": ["r²SCAN gave the host's atoms moments of up to 0.48 μB, though it isn't a magnet. It tends to overstate metals' magnetism."]}, "run_times": ["r²SCAN relaxation of the perfect crystal, in the DFT code (2 atoms): 17 s on 8 vCPUs (AMD EPYC).", "r²SCAN relaxation of a fault, with single points of it and of the perfect crystal, in the DFT code (10 atoms): 127 s on 16 vCPUs (AMD EPYC).", "a search of a guest's sites and forms on the learned potential PET-MAD (120 atoms): 44 s on 16 vCPUs (AMD EPYC).", "r²SCAN runs of the wide cell without a guest, in the DFT code, 2 runs (120 atoms): 166 to 194 s each on 16 vCPUs (AMD EPYC, AMD EPYC 9755).", "r²SCAN relaxation and single point of a guest at one site, in the DFT code, 5 runs (120 atoms): 904 to 7,233 s each on 32 vCPUs (AMD EPYC 9755, Intel Xeon).", "PBEsol search for the perfect crystal's volume, in the DFT code (2 atoms): 5 s on 8 vCPUs (AMD EPYC).", "PBEsol single points on r²SCAN's structures, in the DFT code, 3 runs (120 atoms): 634 to 1,091 s each on 16 vCPUs (AMD EPYC 9755, Intel Xeon 6975P-C).", "RPBE search for the perfect crystal's volume, in the DFT code (2 atoms): 7 s on 8 vCPUs (AMD EPYC).", "RPBE single points on r²SCAN's structures, in the DFT code, 3 runs (120 atoms): 726 to 2,808 s each on 16 vCPUs (Intel Xeon)."]}